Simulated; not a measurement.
{"formula": "Sr2Pd3Si2", "space_group": "C2/m", "property": "relaxed structure and formation energy", "method": {"name": "r²SCAN", "program": "dft", "known_error": "On alloys and other crystals with few anions or none in our tests, it missed measured formation enthalpies by 0.05 eV per atom and volumes by 1.5% on average. Its competing phases and elements may have used any of our builds. Put on one zero, their energies agreed within 0.13 meV per atom in nine of ten, but about one magnetic run in fifty ended in another state."}, "notes": ["A learned potential took the relaxation's first steps, and DFT finished it. No distortion of lower symmetry was looked for, except any that an order of spins or orbitals brings, so the crystal may be unstable against one.", "The hull is built from a list of measured and predicted phases of these elements, in the same method. Most of those were relaxed by a learned potential and then loosely by DFT, which in a few left the potential's cell as it was.", "In our tests the cohesive energies of 22 transition metals missed by 0.4 eV per atom on average, and a compound carries its elements' errors in proportion.", "The states at the Fermi level are averaged over about 0.1 eV.", "A label such as Pd1 counts that element's sites, in the structure's order.", "The formation energy is relative to fcc Sr (ferromagnetic in r²SCAN, unlike the real metal; the moments lower that metal by about 8 meV per Sr atom), fcc Pd (ferromagnetic in r²SCAN, unlike the real metal; the moments lower that metal by about 10 meV per Pd atom) and diamond Si.", "Our list of phases has no other structure of this formula, so none was compared."], "values": {"formation_energy_eV_per_atom": -0.72, "energy_above_hull_meV_per_atom": 76, "cohesive_energy_eV_per_atom": 4.32, "band_gap_eV": 0.0, "states_at_fermi_level_per_eV_per_atom": 0.23, "unenhanced_sommerfeld_coefficient_mJ_per_K2_per_mol_of_atoms": 0.54, "density_g_per_cm3": 6.16, "volume_Å3_per_atom": 21.22, "magnetic_order": "none", "dimensions_of_bonding": 3, "is_polar": false, "nearest_neighbours_Å": {"Pd–Si": 2.39, "Sr–Si": 3.17}, "neighbours": {"Sr": "4 Si (1 at 3.17, 2 at 3.25 and 1 at 3.26 Å), 8 Pd at 3.28 to 3.87 Å and 5 Sr (1 at 3.67, 2 at 3.90 and 2 at 3.96 Å)", "Pd1": "4 Si at 2.65 Å, 2 Pd at 2.77 Å and 4 Sr at 3.34 Å", "Pd2": "3 Si (2 at 2.39 and 1 at 2.59 Å), 3 Pd at 2.77 Å and 5 Sr (1 at 3.28, 2 at 3.33 and 2 at 3.54 Å)", "Si": "5 Pd (2 at 2.39, 1 at 2.59 and 2 at 2.65 Å) and 4 Sr (1 at 3.17, 2 at 3.25 and 1 at 3.26 Å)"}, "shortest_distances_of_other_pairs_Å": {"Si–Si": 3.54}, "lowest_mixture_of_other_formulas": [{"formula": "SrPd2Si", "space_group": "Cmcm", "share_of_atoms": 0.571, "formation_energy_eV_per_atom": -0.787, "structure_is_by_analogy": true}, {"formula": "SrPdSi", "space_group": "P2_13", "share_of_atoms": 0.429, "formation_energy_eV_per_atom": -0.807, "structure_is_from": "the Materials Project"}], "energy_above_that_mixture_meV_per_atom": 76}, "structure": {"cell": {"a": 11.493, "b": 3.958, "c": 7.25, "beta": 115.75}, "sites": [["Sr", "4i", 0.3732, 0, 0.2356], ["Pd", "2a", 0, 0, 0], ["Pd", "4i", 0.157, 0, 0.418], ["Si", "4i", 0.3538, 0, 0.7731]], "relaxed_in": "r²SCAN", "before_relaxation": {"source": "a calculated one from the Alexandria database", "space_group": "C2/m", "cell": {"a": 11.485, "b": 3.979, "c": 7.328, "beta": 116.11}, "sites": [["Sr", "4i", 0.3721, 0, 0.2344], ["Pd", "2a", 0, 0, 0], ["Pd", "4i", 0.1547, 0, 0.4195], ["Si", "4i", 0.354, 0, 0.7745]]}}, "notes_on_the_results": {"notes": ["No lower state came from starting with parallel spins.", "Its electrons could fill whole bands, but these overlap the next by at least 1.78 eV."]}, "run_times": {"relaxation_and_ground_state": ["The learned potential PET-MAD, first guess at the structure, which DFT may not use (7 atoms): 12 s on 4 vCPUs (AMD EPYC).", "r²SCAN single point, 4 runs (7 atoms): from 9 s (225 k-points, light settings) to 20 s (225 k-points, spin-polarised, light settings) on 4 vCPUs (AMD EPYC), summing to 60 s.", "r²SCAN single point (7 atoms, 720 k-points): 9 s on 16 vCPUs (AMD EPYC).", "r²SCAN relaxation (7 atoms, 240 k-points, 6 steps): 10 s on 16 vCPUs (AMD EPYC).", "r²SCAN single point with band energies (7 atoms, 300 k-points, bands at 424 k-points): 10 s on 16 vCPUs (AMD EPYC).", "Together these used 13 vCPU-minutes."]}}